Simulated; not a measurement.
{"material": "YCu₅ on 4H-SiC(000-1)", "family": "contacts to silicon carbide", "design": {"semiconductor": "4H-SiC", "face": "(000-1)", "contact": "YCu5"}, "name": "YCu₅ on 4H-SiC(000-1)", "semiconductor": "4H-SiC", "semiconductor_face": "(000-1)", "contact": "YCu5", "contact_structure": "relaxed from COD 2106139", "contact_space_group": "P6/mmm", "spin": "none, so any magnetic order is left out", "terminating_element": null, "segregated_element": null, "method": "Periodic cells of alternating semiconductor and contact, each with two interfaces and its own orientation of the contact, which takes the strain. The learned potential PET-MAD chose each cell's endings and arrangement. Our DFT code then relaxed all but the semiconductor's middle in r²SCAN (PAW, 480 eV). A barrier joins r²SCAN's Fermi level to the bulk's HSE06 band edges through the electrostatic potential in that middle, with spin–orbit coupling in the valence edge. It is the named face's, and the interface energy is the mean of that face's and the opposite one's. The interface energy is against the bulk semiconductor and the strained contact, whose strain energy is the learned potential's, at the chemical potentials given, which are in the middle of any range that is left free, and against the pure element for any added atoms. That with no reservoir has each cell at the potentials that favour it least, of those that the two crystals allow. A relaxation has settled once its forces are under 0.12 eV/Å and the next step promises under 0.03 eV, or once they are under 0.35 eV/Å and two steps have gained under 0.03 eV.", "check_against_measurements": {"summary": "This method failed its comparison with measurements on such contacts. Against 8 published barriers of cleanly laid or reacted contacts on bare 6H-SiC, it was 0.39 eV off (root mean square), and 0.18 eV too high on average. Seven more, on oxygen-covered 3C-SiC, were 0.71 eV too low. Over all 15, the difference between two contacts was 0.51 eV off, which is worse than the 0.41 eV of predicting none, and had the right sign in only 12 of 23 pairs that differ by 0.2 eV or more. Most compounds, and interface energies, are unchecked. The calculated gaps are 0.11 to 0.14 eV under the measured ones in Hara's thesis (Kyoto University). So these values are this method's, and aren't known to be a real contact's.", "properties": {}}, "notes": ["on this polar face the barrier is rough, as the potential's slope in the semiconductor's middle is followed in a straight line to the face", "every interface is clean and at 0 K; the search lets the outer 3 to 4 Å of each crystal mix, which for a reactive metal can take up most or all of the contact, as that may be only 11 Å thick", "the search is short and can miss the lowest arrangement, and the barriers have no image lowering or band bending", "the k-mesh is shifted to leave out the zone's centre, so states at a band's very edge aren't sampled; a negative barrier means that the Fermi level lies in the band, and its size is rough", "VASP supplied the band edges' small steps from the k-mesh to the true extrema, and the spin–orbit shift", "the search could add or remove outer atoms, so the element that meets the contact needn't be the one that usually ends this face"], "electron_barrier_eV": 1.81, "hole_barrier_eV": 1.32, "hse06_band_gap_eV": 3.14, "interface_energy_J_per_m2": 1.34, "interface_energy_with_no_reservoir_J_per_m2": 1.87, "values_are": "means over the cells", "cells_without_a_result": 0, "barrier_standard_error_eV": 0.22, "barrier_standard_error_is": "from these cells' scatter", "chemical_potentials_against_the_elements_eV": {"Si": -0.36, "C": -0.36, "Y": -0.6, "Cu": -0.12}, "cells": [{"contact_face": "(10-10)", "contact_strains_percent": [6.7, 1.6], "area_angstrom2": 65.5, "formula": "C72Cu46Si73Y14", "electron_barrier_eV": 1.59, "hole_barrier_eV": 1.54, "interface_energy_J_per_m2": 1.21, "rough_electron_barrier_at_the_opposite_face_eV": 1.21, "k_mesh": [6, 2, 1], "largest_force_eV_per_angstrom": 0.055, "relaxation_settled": true, "thickest_mixed_layer_angstrom": 0.0, "contact_atoms": 60, "contact_atoms_over_3.6_angstrom_from_the_semiconductors": 44, "structure_from_the_learned_potential": {"lattice_angstrom": [[4.614, 2.664, 0.0], [-6.152, 10.655, 0.0], [1.896, -5.859, 37.76]], "species": ["Cu", "Cu", "Cu", "Cu", "Cu", "Cu", "Cu", "Cu", "Cu", "Cu", "Cu", "Cu", "Y", "Y", "Y", "Cu", "Cu", "Cu", "Si", "Si", "Si", "Si", "Si", "Si", "Si", "Si", "Si", "C", "C", "C", "C", "C", "C", "C", "C", "Si", "Si", "Si", "Si", "Si", "Si", "Si", "Si", "C", "C", "C", "C", "C", "C", "C", "C", "Si", "Si", "Si", "Si", "Si", "Si", "Si", "Si", "C", "C", "C", "C", "C", "C", "C", "C", "Si", "Si", "Si", "Si", "Si", "Si", "Si", "Si", "C", "C", "C", "C", "C", "C", "C", "C", "Si", "Si", "Si", "Si", "Si", "Si", "Si", "Si", "C", "C", "C", "C", "C", "C", "C", "C", "Si", "Si", "Si", "Si", "Si", "Si", "Si", "Si", "C", "C", "C", "C", "C", "C", "C", "C", "Si", "Si", "Si", "Si", "Si", "Si", "Si", "Si", "C", "C", "C", "C", "C", "C", "C", "C", "Si", "Si", "Si", "Si", "Si", "Si", "Si", "Si", "C", "C", "C", "C", "C", "C", "C", "C", "Si", "Si", "Si", "Si", "Si", "Si", "Si", "Si", "C", "C", "C", "C", "C", "C", "C", "C", "Y", "Y", "Cu", "Y", "Y", "Y", "Cu", "Cu", "Cu", "Cu", "Cu", "Cu", "Cu", "Cu", "Cu", "Cu", "Cu", "Cu", "Y", "Y", "Y", "Cu", "Cu", "Cu", "Cu", "Cu", "Cu", "Cu", "Cu", "Cu", "Cu", "Cu", "Cu", "Cu", "Cu", "Cu", "Y", "Y", "Y", "Cu", "Cu", "Cu"], "cartesian_positions_angstrom": [[-1.367, 11.668, -15.595], [0.76, 8.165, -15.515], [2.821, 4.599, -15.519], [0.668, 5.733, -14.859], [2.567, 2.047, -14.856], [-1.573, 9.226, -14.842], [-3.785, 7.957, -14.788], [0.362, 0.765, -14.798], [-1.669, 4.388, -14.651], [-1.693, 6.783, -13.98], [0.386, 3.16, -13.989], [-3.67, 10.335, -14.022], [-1.375, 11.64, -12.819], [2.906, 3.961, -12.739], [0.277, 8.543, -12.736], [-0.034, 5.325, -12.676], [1.408, 1.347, -12.503], [-2.751, 8.581, -12.495], [-2.068, 4.133, -12.34], [-3.128, 10.626, -10.508], [0.019, 0.076, -10.472], [-4.541, 7.976, -10.47], [-1.595, 7.959, -10.438], [1.477, 2.636, -10.438], [0.012, 5.337, -10.378], [-1.568, 2.792, -10.274], [-2.981, 5.241, -10.272], [-1.54, 11.545, -9.927], [0.022, 8.834, -9.87], [3.044, 3.597, -9.871], [-4.607, 11.54, -9.75], [-3.077, 8.891, -9.748], [-1.517, 6.223, -9.709], [0.012, 3.57, -9.708], [1.503, 6.198, -9.6], [-1.538, 11.546, -7.957], [0.004, 8.871, -7.908], [3.067, 3.563, -7.909], [-4.614, 11.54, -7.878], [-3.08, 8.884, -7.876], [-1.531, 6.223, -7.832], [0.007, 3.558, -7.832], [1.53, 6.213, -7.764], [-1.531, 9.777, -7.3], [-3.067, 12.436, -7.301], [-4.626, 9.762, -7.281], [-0.007, 1.769, -7.265], [-3.087, 7.104, -7.264], [-0.009, 7.122, -7.217], [1.547, 4.426, -7.216], [-1.53, 4.447, -7.214], [-3.07, 12.432, -5.374], [-0.002, 1.771, -5.357], [-1.536, 9.775, -5.374], [-4.621, 9.765, -5.371], [-0.006, 7.117, -5.331], [-3.083, 7.107, -5.357], [1.546, 4.43, -5.33], [-1.532, 4.445, -5.329], [-1.54, 11.544, -4.733], [1.542, 0.887, -4.738], [-0.005, 8.89, -4.72], [-3.076, 8.885, -4.738], [1.536, 6.216, -4.716], [-1.542, 6.222, -4.716], [3.082, 3.544, -4.72], [0.002, 3.546, -4.716], [-1.538, 11.543, -2.832], [1.538, 0.888, -2.832], [0.0, 8.879, -2.832], [-3.076, 8.879, -2.832], [1.538, 6.215, -2.832], [-1.538, 6.215, -2.832], [3.076, 3.552, -2.832], [0.0, 3.552, -2.832], [0.0, 10.655, -2.209], [-3.076, 10.655, -2.209], [-3.076, 5.327, -2.209], [-1.538, 7.991, -2.209], [-1.538, 2.664, -2.209], [0.0, 5.327, -2.209], [0.0, 0.0, -2.209], [1.538, 2.664, -2.209], [0.0, 10.655, -0.315], [-3.076, 10.655, -0.315], [-3.076, 5.327, -0.315], [-1.538, 7.991, -0.315], [-1.538, 2.664, -0.315], [0.0, 5.327, -0.315], [0.0, 0.0, -0.315], [1.538, 2.664, -0.315], [-1.538, 11.543, 0.315], [1.538, 0.888, 0.315], [0.0, 8.879, 0.315], [-3.076, 8.879, 0.315], [1.538, 6.215, 0.315], [-1.538, 6.215, 0.315], [3.076, 3.552, 0.315], [0.0, 3.552, 0.315], [-1.538, 11.543, 2.203], [1.538, 0.888, 2.203], [0.0, 8.879, 2.203], [-3.076, 8.879, 2.203], [1.538, 6.215, 2.203], [-1.538, 6.215, 2.203], [3.076, 3.552, 2.203], [0.0, 3.552, 2.203], [-3.076, 12.431, 2.826], [0.0, 1.776, 2.826], [-1.538, 9.767, 2.826], [-4.614, 9.767, 2.826], [0.0, 7.103, 2.826], [-3.076, 7.103, 2.826], [1.538, 4.44, 2.826], [-1.538, 4.44, 2.826], [-3.073, 12.434, 4.713], [-0.005, 1.784, 4.718], [-1.533, 9.762, 4.718], [-4.608, 9.767, 4.712], [-0.003, 7.098, 4.731], [-3.075, 7.093, 4.724], [1.535, 4.444, 4.727], [-1.543, 4.44, 4.734], [-1.532, 11.543, 5.334], [1.534, 0.896, 5.33], [0.0, 8.87, 5.364], [-3.071, 8.868, 5.339], [1.533, 6.214, 5.377], [-1.539, 6.211, 5.378], [3.073, 3.555, 5.351], [-0.001, 3.558, 5.368], [1.523, 0.894, 7.201], [-1.531, 11.539, 7.21], [-3.07, 8.851, 7.218], [3.076, 3.557, 7.238], [0.0, 3.562, 7.262], [-0.002, 8.86, 7.26], [1.537, 6.218, 7.278], [-1.542, 6.217, 7.281], [-3.09, 10.645, 7.762], [-0.0, 0.001, 7.828], [0.002, 10.639, 7.841], [-1.531, 2.665, 7.872], [1.539, 2.664, 7.868], [-1.542, 7.989, 7.904], [-3.071, 5.325, 7.912], [-0.003, 5.33, 7.928], [-3.124, 10.616, 9.608], [-1.536, 13.276, 9.724], [-0.045, 10.667, 9.735], [-1.49, 2.666, 9.766], [1.577, 2.604, 9.763], [1.518, 7.997, 9.83], [-0.003, 5.384, 9.845], [-1.556, 8.029, 9.839], [-1.584, 11.518, 10.276], [-4.604, 11.493, 10.388], [-3.125, 8.919, 10.394], [3.121, 3.537, 10.403], [1.59, 6.21, 10.468], [-0.007, 8.892, 10.46], [0.017, 3.536, 10.475], [-1.566, 6.257, 10.527], [1.59, 4.284, 12.089], [-2.719, 10.963, 12.231], [-0.404, 7.597, 12.255], [-3.516, 7.51, 12.344], [-1.676, 4.596, 12.429], [0.155, 1.204, 12.442], [2.623, 2.337, 13.978], [0.564, 5.951, 13.986], [-1.379, 9.306, 13.979], [-1.261, 11.874, 14.55], [-1.578, 6.934, 14.548], [0.77, 8.271, 14.567], [0.424, 3.442, 14.605], [2.785, 4.8, 14.646], [-3.592, 10.53, 14.785], [-3.749, 8.09, 15.25], [0.365, 0.975, 15.329], [-1.703, 4.523, 15.358], [2.676, 2.296, 16.739], [0.626, 5.807, 16.748], [-1.445, 9.436, 16.731], [-4.812, 9.823, 16.747], [-0.662, 2.732, 16.743], [-2.743, 6.319, 16.674], [0.364, 0.97, 18.096], [-1.707, 4.523, 18.04], [-3.74, 8.079, 18.076], [-1.312, 11.846, 18.81], [2.774, 4.733, 18.826], [0.722, 8.289, 18.789], [-3.619, 10.514, 18.836], [0.463, 3.396, 18.822], [-1.594, 6.954, 18.78], [2.642, 2.286, 19.549], [0.562, 5.826, 19.536], [-1.462, 9.394, 19.538], [0.364, 0.897, 20.946], [-1.761, 4.48, 20.866], [-3.795, 8.103, 20.932], [-2.392, 11.22, 20.9], [1.599, 4.042, 20.894], [-0.468, 7.614, 20.87]]}, "structure_relaxed_in_r2scan": {"lattice_angstrom": [[4.614, 2.664, 0.0], [-6.152, 10.655, 0.0], [1.914, -5.836, 37.784]], "species": ["Cu", "Cu", "Cu", "Cu", "Cu", "Cu", "Cu", "Cu", "Cu", "Cu", "Cu", "Cu", "Y", "Y", "Y", "Cu", "Cu", "Cu", "Si", "Si", "Si", "Si", "Si", "Si", "Si", "Si", "Si", "C", "C", "C", "C", "C", "C", "C", "C", "Si", "Si", "Si", "Si", "Si", "Si", "Si", "Si", "C", "C", "C", "C", "C", "C", "C", "C", "Si", "Si", "Si", "Si", "Si", "Si", "Si", "Si", "C", "C", "C", "C", "C", "C", "C", "C", "Si", "Si", "Si", "Si", "Si", "Si", "Si", "Si", "C", "C", "C", "C", "C", "C", "C", "C", "Si", "Si", "Si", "Si", "Si", "Si", "Si", "Si", "C", "C", "C", "C", "C", "C", "C", "C", "Si", "Si", "Si", "Si", "Si", "Si", "Si", "Si", "C", "C", "C", "C", "C", "C", "C", "C", "Si", "Si", "Si", "Si", "Si", "Si", "Si", "Si", "C", "C", "C", "C", "C", "C", "C", "C", "Si", "Si", "Si", "Si", "Si", "Si", "Si", "Si", "C", "C", "C", "C", "C", "C", "C", "C", "Si", "Si", "Si", "Si", "Si", "Si", "Si", "Si", "C", "C", "C", "C", "C", "C", "C", "C", "Y", "Y", "Cu", "Y", "Y", "Y", "Cu", "Cu", "Cu", "Cu", "Cu", "Cu", "Cu", "Cu", "Cu", "Cu", "Cu", "Cu", "Y", "Y", "Y", "Cu", "Cu", "Cu", "Cu", "Cu", "Cu", "Cu", "Cu", "Cu", "Cu", "Cu", "Cu", "Cu", "Cu", "Cu", "Y", "Y", "Y", "Cu", "Cu", "Cu"], "cartesian_positions_angstrom": [[-1.393, 11.651, -15.548], [0.73, 8.155, -15.527], [2.802, 4.565, -15.537], [0.636, 5.706, -14.906], [2.547, 2.045, -14.841], [-1.595, 9.194, -14.826], [-3.81, 7.933, -14.793], [0.332, 0.747, -14.812], [-1.704, 4.361, -14.689], [-1.707, 6.743, -14.013], [0.363, 3.169, -14.035], [-3.702, 10.315, -14.042], [-1.426, 11.614, -12.761], [2.901, 3.973, -12.744], [0.261, 8.53, -12.736], [0.014, 5.345, -12.677], [1.406, 1.39, -12.541], [-2.743, 8.551, -12.512], [-2.045, 4.159, -12.395], [-3.125, 10.623, -10.476], [0.02, 0.084, -10.473], [-4.531, 7.97, -10.469], [-1.597, 7.971, -10.443], [1.49, 2.622, -10.448], [0.027, 5.343, -10.384], [-1.561, 2.794, -10.291], [-2.975, 5.246, -10.29], [-1.53, 11.548, -9.926], [0.026, 8.837, -9.867], [3.051, 3.597, -9.869], [-4.605, 11.536, -9.729], [-3.076, 8.888, -9.723], [-1.512, 6.226, -9.716], [0.022, 3.568, -9.718], [1.517, 6.206, -9.604], [-1.533, 11.547, -7.955], [0.009, 8.868, -7.908], [3.068, 3.566, -7.91], [-4.613, 11.538, -7.869], [-3.08, 8.882, -7.865], [-1.528, 6.222, -7.842], [0.011, 3.557, -7.844], [1.533, 6.213, -7.774], [-1.527, 9.776, -7.295], [-3.064, 12.437, -7.297], [-4.624, 9.762, -7.264], [-0.004, 1.771, -7.257], [-3.082, 7.102, -7.254], [-0.006, 7.119, -7.215], [1.548, 4.428, -7.215], [-1.527, 4.446, -7.213], [-3.068, 12.432, -5.374], [-0.003, 1.771, -5.356], [-1.533, 9.774, -5.373], [-4.621, 9.764, -5.364], [-0.005, 7.115, -5.333], [-3.081, 7.103, -5.354], [1.545, 4.43, -5.333], [-1.53, 4.444, -5.332], [-1.539, 11.543, -4.731], [1.542, 0.888, -4.738], [-0.003, 8.888, -4.719], [-3.074, 8.884, -4.737], [1.538, 6.215, -4.717], [-1.541, 6.22, -4.714], [3.082, 3.545, -4.72], [0.003, 3.546, -4.714], [-1.538, 11.543, -2.832], [1.538, 0.888, -2.832], [0.0, 8.879, -2.832], [-3.076, 8.879, -2.832], [1.538, 6.215, -2.832], [-1.538, 6.215, -2.832], [3.076, 3.552, -2.832], [0.0, 3.552, -2.832], [0.0, 10.655, -2.209], [-3.076, 10.655, -2.209], [-3.076, 5.327, -2.209], [-1.538, 7.991, -2.209], [-1.538, 2.664, -2.209], [0.0, 5.327, -2.209], [0.0, 0.0, -2.209], [1.538, 2.664, -2.209], [0.0, 10.655, -0.315], [-3.076, 10.655, -0.315], [-3.076, 5.327, -0.315], [-1.538, 7.991, -0.315], [-1.538, 2.664, -0.315], [0.0, 5.327, -0.315], [0.0, 0.0, -0.315], [1.538, 2.664, -0.315], [-1.538, 11.543, 0.315], [1.538, 0.888, 0.315], [0.0, 8.879, 0.315], [-3.076, 8.879, 0.315], [1.538, 6.215, 0.315], [-1.538, 6.215, 0.315], [3.076, 3.552, 0.315], [0.0, 3.552, 0.315], [-1.538, 11.543, 2.203], [1.538, 0.888, 2.203], [0.0, 8.879, 2.203], [-3.076, 8.879, 2.203], [1.538, 6.215, 2.203], [-1.538, 6.215, 2.203], [3.076, 3.552, 2.203], [0.0, 3.552, 2.203], [-3.076, 12.431, 2.826], [0.0, 1.776, 2.826], [-1.538, 9.767, 2.826], [-4.614, 9.767, 2.826], [0.0, 7.103, 2.826], [-3.076, 7.103, 2.826], [1.538, 4.44, 2.826], [-1.538, 4.44, 2.826], [-3.071, 12.436, 4.715], [-0.0, 1.784, 4.719], [-1.531, 9.763, 4.72], [-4.607, 9.768, 4.714], [0.001, 7.101, 4.729], [-3.072, 7.096, 4.724], [1.539, 4.444, 4.725], [-1.538, 4.442, 4.732], [-1.529, 11.544, 5.336], [1.539, 0.896, 5.332], [0.004, 8.873, 5.361], [-3.07, 8.872, 5.34], [1.538, 6.216, 5.369], [-1.534, 6.215, 5.37], [3.077, 3.556, 5.349], [0.003, 3.559, 5.363], [1.532, 0.898, 7.208], [-1.525, 11.545, 7.217], [-3.065, 8.86, 7.224], [3.084, 3.559, 7.238], [0.008, 3.564, 7.259], [0.004, 8.868, 7.258], [1.546, 6.222, 7.269], [-1.535, 6.224, 7.274], [-3.08, 10.652, 7.778], [0.008, 0.006, 7.832], [0.009, 10.645, 7.847], [-1.524, 2.668, 7.864], [1.547, 2.669, 7.865], [-1.536, 7.996, 7.896], [-3.065, 5.329, 7.9], [0.005, 5.338, 7.908], [-3.114, 10.631, 9.621], [-1.52, 13.289, 9.731], [-0.035, 10.677, 9.744], [-1.491, 2.665, 9.76], [1.579, 2.611, 9.764], [1.526, 8.002, 9.815], [0.004, 5.383, 9.825], [-1.553, 8.03, 9.828], [-1.565, 11.532, 10.295], [-4.592, 11.507, 10.399], [-3.109, 8.929, 10.405], [3.126, 3.552, 10.406], [1.594, 6.206, 10.46], [-0.0, 8.88, 10.461], [0.01, 3.554, 10.452], [-1.554, 6.256, 10.506], [1.56, 4.242, 12.086], [-2.722, 10.945, 12.226], [-0.413, 7.626, 12.278], [-3.568, 7.537, 12.348], [-1.722, 4.618, 12.403], [0.152, 1.044, 12.504], [2.582, 2.311, 14.011], [0.544, 5.949, 13.999], [-1.408, 9.302, 14.008], [-1.296, 11.846, 14.591], [-1.596, 6.936, 14.551], [0.752, 8.268, 14.555], [0.394, 3.436, 14.608], [2.788, 4.81, 14.625], [-3.625, 10.507, 14.773], [-3.766, 8.076, 15.262], [0.347, 0.982, 15.38], [-1.715, 4.533, 15.351], [2.667, 2.287, 16.765], [0.625, 5.783, 16.758], [-1.441, 9.402, 16.747], [-4.818, 9.822, 16.759], [-0.69, 2.737, 16.767], [-2.765, 6.307, 16.676], [0.344, 0.969, 18.119], [-1.728, 4.523, 18.072], [-3.757, 8.075, 18.094], [-1.324, 11.843, 18.81], [2.751, 4.729, 18.851], [0.711, 8.278, 18.8], [-3.622, 10.516, 18.843], [0.458, 3.394, 18.838], [-1.609, 6.95, 18.788], [2.64, 2.298, 19.567], [0.545, 5.827, 19.55], [-1.46, 9.393, 19.546], [0.366, 0.893, 20.969], [-1.764, 4.477, 20.911], [-3.807, 8.12, 20.954], [-2.398, 11.219, 20.902], [1.574, 4.056, 20.925], [-0.476, 7.602, 20.883]]}}, {"contact_face": "(0001)", "contact_strains_percent": [6.7, 6.7], "area_angstrom2": 24.6, "formula": "C24Cu17Si27Y5", "electron_barrier_eV": 2.03, "hole_barrier_eV": 1.1, "interface_energy_J_per_m2": 1.47, "rough_electron_barrier_at_the_opposite_face_eV": 0.9, "k_mesh": [6, 6, 1], "largest_force_eV_per_angstrom": 0.043, "relaxation_settled": true, "thickest_mixed_layer_angstrom": 1.3, "contact_atoms": 22, "contact_atoms_over_3.6_angstrom_from_the_semiconductors": 13, "structure_from_the_learned_potential": {"lattice_angstrom": [[4.614, 2.664, 0.0], [-4.614, 2.664, 0.0], [0.5, 1.552, 36.787]], "species": ["Cu", "Cu", "Cu", "Y", "Cu", "Cu", "Si", "Si", "Si", "C", "C", "C", "Si", "Si", "Si", "C", "C", "C", "Si", "Si", "Si", "C", "C", "C", "Si", "Si", "Si", "C", "C", "C", "Si", "Si", "Si", "C", "C", "C", "Si", "Si", "Si", "C", "C", "C", "Si", "Si", "Si", "C", "C", "C", "Si", "Si", "Si", "C", "C", "C", "Si", "Y", "Si", "Si", "Y", "Cu", "Cu", "Cu", "Cu", "Cu", "Y", "Cu", "Cu", "Cu", "Cu", "Cu", "Y", "Cu", "Cu"], "cartesian_positions_angstrom": [[2.314, 2.227, -14.308], [-2.301, 2.224, -14.298], [0.009, 0.894, -14.305], [0.006, 3.559, -12.787], [-3.069, 3.561, -12.286], [3.082, 3.551, -12.289], [0.002, 0.068, -10.408], [1.596, 2.635, -10.407], [-1.593, 2.636, -10.408], [0.001, 3.555, -9.885], [3.077, 3.556, -9.721], [-3.075, 3.555, -9.72], [-0.0, 3.554, -7.913], [-3.075, 3.554, -7.843], [3.076, 3.554, -7.844], [-1.528, 4.436, -7.26], [1.527, 4.435, -7.26], [0.0, 1.79, -7.26], [0.0, 1.784, -5.353], [1.532, 4.439, -5.353], [-1.532, 4.439, -5.353], [1.538, 0.89, -4.731], [-1.538, 0.89, -4.731], [-0.0, 3.553, -4.722], [1.538, 0.888, -2.832], [-1.538, 0.888, -2.832], [0.0, 3.552, -2.832], [-1.538, 2.664, -2.209], [0.0, 0.0, -2.209], [1.538, 2.664, -2.209], [-1.538, 2.664, -0.315], [0.0, 0.0, -0.315], [1.538, 2.664, -0.315], [1.538, 0.888, 0.315], [-1.538, 0.888, 0.315], [0.0, 3.552, 0.315], [1.538, 0.888, 2.203], [-1.538, 0.888, 2.203], [0.0, 3.552, 2.203], [0.0, 1.776, 2.826], [1.538, 4.44, 2.826], [-1.538, 4.44, 2.826], [-0.006, 1.771, 4.719], [1.544, 4.443, 4.733], [-1.541, 4.444, 4.729], [1.528, 0.904, 5.366], [-1.535, 0.882, 5.366], [0.004, 3.544, 5.322], [-0.034, 3.54, 7.208], [-3.105, 3.518, 7.282], [-1.502, 0.909, 7.296], [-0.004, 5.269, 7.855], [-1.545, 2.671, 7.819], [1.551, 2.706, 7.921], [1.286, 3.649, 9.59], [-1.696, 3.806, 9.904], [0.47, 2.209, 11.246], [2.987, 3.729, 11.233], [0.562, 5.014, 12.786], [2.142, 2.299, 12.879], [-1.126, 2.618, 12.896], [2.818, 3.781, 14.792], [0.509, 2.444, 14.786], [-1.8, 3.784, 14.876], [0.508, 5.114, 16.635], [-1.014, 2.43, 16.731], [2.032, 2.469, 16.731], [2.814, 3.781, 18.646], [0.509, 2.449, 18.648], [-1.798, 3.779, 18.627], [0.508, 5.111, 20.384], [-1.033, 2.457, 20.571], [2.05, 2.44, 20.571]]}, "structure_relaxed_in_r2scan": {"lattice_angstrom": [[4.614, 2.664, 0.0], [-4.614, 2.664, 0.0], [0.514, 1.588, 36.839]], "species": ["Cu", "Cu", "Cu", "Y", "Cu", "Cu", "Si", "Si", "Si", "C", "C", "C", "Si", "Si", "Si", "C", "C", "C", "Si", "Si", "Si", "C", "C", "C", "Si", "Si", "Si", "C", "C", "C", "Si", "Si", "Si", "C", "C", "C", "Si", "Si", "Si", "C", "C", "C", "Si", "Si", "Si", "C", "C", "C", "Si", "Si", "Si", "C", "C", "C", "Si", "Y", "Si", "Si", "Y", "Cu", "Cu", "Cu", "Cu", "Cu", "Y", "Cu", "Cu", "Cu", "Cu", "Cu", "Y", "Cu", "Cu"], "cartesian_positions_angstrom": [[2.308, 2.216, -14.371], [-2.302, 2.221, -14.36], [-0.007, 0.903, -14.384], [0.003, 3.562, -12.807], [-3.071, 3.552, -12.356], [3.072, 3.545, -12.357], [0.003, 0.071, -10.421], [1.6, 2.633, -10.42], [-1.595, 2.634, -10.421], [0.003, 3.554, -9.888], [3.079, 3.555, -9.708], [-3.074, 3.555, -9.708], [0.002, 3.553, -7.918], [-3.074, 3.554, -7.843], [3.077, 3.554, -7.843], [-1.526, 4.435, -7.253], [1.529, 4.435, -7.253], [0.001, 1.79, -7.253], [0.001, 1.785, -5.352], [1.532, 4.437, -5.352], [-1.53, 4.437, -5.352], [1.538, 0.889, -4.731], [-1.537, 0.889, -4.731], [0.001, 3.553, -4.719], [1.538, 0.888, -2.832], [-1.538, 0.888, -2.832], [0.0, 3.552, -2.832], [-1.538, 2.664, -2.209], [0.0, 0.0, -2.209], [1.538, 2.664, -2.209], [-1.538, 2.664, -0.315], [0.0, 0.0, -0.315], [1.538, 2.664, -0.315], [1.538, 0.888, 0.315], [-1.538, 0.888, 0.315], [0.0, 3.552, 0.315], [1.538, 0.888, 2.203], [-1.538, 0.888, 2.203], [0.0, 3.552, 2.203], [0.0, 1.776, 2.826], [1.538, 4.44, 2.826], [-1.538, 4.44, 2.826], [0.001, 1.759, 4.717], [1.551, 4.43, 4.734], [-1.533, 4.431, 4.727], [1.534, 0.889, 5.363], [-1.522, 0.868, 5.367], [0.012, 3.531, 5.32], [-0.023, 3.512, 7.195], [-3.082, 3.498, 7.268], [-1.49, 0.888, 7.29], [0.024, 5.238, 7.872], [-1.533, 2.65, 7.824], [1.559, 2.685, 7.907], [1.275, 3.688, 9.523], [-1.73, 3.859, 9.917], [0.454, 2.295, 11.232], [2.913, 3.811, 11.222], [0.528, 5.108, 12.887], [2.128, 2.352, 12.871], [-1.168, 2.727, 12.872], [2.8, 3.839, 14.786], [0.477, 2.499, 14.789], [-1.829, 3.842, 14.885], [0.494, 5.147, 16.642], [-1.044, 2.462, 16.74], [2.022, 2.525, 16.739], [2.799, 3.815, 18.653], [0.497, 2.481, 18.655], [-1.811, 3.815, 18.625], [0.5, 5.135, 20.414], [-1.061, 2.486, 20.561], [2.063, 2.463, 20.565]]}}], "notes_on_the_results": {"notes": ["the search could add or remove atoms at the chemical potentials given, as if from a reservoir, and the interface energy includes what that gained; had the two crystals been their only source, with pure elements left over, the same cells would give 1.87 J/m², or less if those elements reacted in turn"]}, "run_times": ["structure search with the learned potential PET-MAD, 3 runs (73 to 205 atoms): 496 to 1,414 s each on 16 vCPUs (AMD EPYC).", "r²SCAN relaxation in our DFT code, 2 runs (73 to 205 atoms): 182 to 476 s each on 16 vCPUs (AMD EPYC).", "r²SCAN single point in our DFT code (205 atoms): 957 s on 16 vCPUs (AMD EPYC).", "r²SCAN single point in our DFT code (73 atoms): 66 s on 16 vCPUs (AMD EPYC)."]}